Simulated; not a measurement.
{"property": "core-level binding energies and their shifts (XPS)", "surface": "bare NiSi(010), in the setting Pnma, whose b is the shortest axis", "species": "GeH4 (germane), adsorbed whole. Its Ge is bonded to 2 Ni of the surface; 2 of its H are each bonded to 1 Ni of the surface.", "structure_from": "r²SCAN+rVV10 in our DFT code relaxed it, after a search with a learned potential. It's the lowest structure found in which the adsorbate stays whole, but the search also met a lower product of a reaction. In that functional it lies at -0.83 eV from the clean slab and the free adsorbate.", "series": ["Core levels after adsorption of the hydrides of Ge, As, Se and Br on bare NiSi(010), in the setting Pnma, whose b is the shortest axis, changing the element", "Core levels after adsorption of the compounds MH4 on bare NiSi(010), in the setting Pnma, whose b is the shortest axis, changing the central atom M", "Core levels after adsorption of GeH4 on bare silicides and aluminides, changing the compound"], "slab": "The slab was cut from the bulk crystal, with 5 atomic layers. The lowest 2 are held at the bulk's places. Here its cell has 40 Ni, 40 Si, Ge and 4 H in all, on 1.13 nm², which makes 0.89 of the added species per nm². This five-layer slab takes a (1×2) distortion of up to 0.5 Å, which is calculated and not a measured one, and an adsorbate can change it. The clean face is metastable, as a rearranged form of a slab of 80 atoms lies about 0.1 eV lower in r²SCAN+rVV10.", "definition": "A binding energy is the energy that takes one electron out of that atom's core shell, with the other electrons relaxed and the nuclei held, as in the main line of an X-ray photoelectron spectrum (XPS). It counts from the Fermi level. For a shift from a gas, the clean face's work function is added. A shift is this line less the other, so that a positive one is a higher binding energy. Its initial-state part is the change in the depth of the shell's Kohn–Sham level without a hole, and its final-state part is the rest, which is negative where the hole is better screened. Satellites, multiplets and vibrations are left out.", "method": "Plane-wave PAW DFT in VASP 6.6.1, in r²SCAN, RPBE and PBEsol, all on that one structure, with a cutoff of 450 eV, real-space projectors, Gaussian smearing of 0.15 eV, a shifted 3×3 mesh, and the Coulomb kernel cut off across the vacuum. The PAW files are Ni, Si_GW, Ge_d and H. Each energy is the difference of two self-consistent total energies, with and without the hole (ΔSCF). The hole is spherical and has no spin, and the rest of the core is frozen. The runs have no spin. The electron goes to the Fermi level. Our own classical correction, for a charge and its mirror image with the calculated dipole, takes out the repulsion of the hole's periodic images. Ge's 3d shell is in the valence, so a hole in its 3p shell stands in for one in 3d. Charges are Bader's, from critic2, and count the hole's own. They're only a rough guide to a shift, since a hole makes its atom's basin swell, and the border between two atoms of one element moves easily. So a species' gain of Bader electrons overstates what the hole draws from the slab, most of all where its atom is bonded to the surface. A bond here is a distance within about 0.4 Å of the sum of two covalent radii. For H that is 0.3 Å, but one of the species' that bridges to the surface stays bonded until it's about a fifth further off than in the free molecule.", "scale": "The calculation gives only differences, so each functional is made to match one measured line of each element, which no shift depends on: Ge 3d5/2 at 36.85 eV in GeH4 gas (our estimate from the unresolved doublet's 36.9 eV in Perry and Jolly, 1973, on a later calibration); Ni 2p3/2 at 852.8 eV from the Fermi level in NiAl (as given by Hsu et al., 1988); Si 2p3/2 at 107.1 eV in SiH4 gas (our estimate from the 107.3 eV that Ozaki et al., 2016 give for Si 2p, which we take for the doublet's centre).", "known_errors": "Our lab check was on faces of metals, clean and with atoms or small molecules. r²SCAN missed 19 measured shifts of the substrate's own top atoms by 0.07 eV on average, or 20% of their mean size (RPBE by 0.06 eV and PBEsol by 0.06 eV), and by 0.1 at most, and had the right sign in 15 of the 15 of 0.2 eV or more. It missed 34 binding energies by 0.20 eV on average, or 0.05% (RPBE by 0.26 eV and PBEsol by 0.27 eV), and by 0.7 at most. In a change of those from one species or surface to another it missed by 0.29 eV, or 23% of the changes' mean size. That met our own marks. It had no case like this one, with such a species on this sort of substrate, so these values' errors may be larger. The scale of Ni is set in a metallic crystal, and carries over to other materials less well. On such scales r²SCAN's binding energies of gases were off from measurements by -0.1 to +0.1 eV for Sn, -1.2 to -0.3 eV for Ti, -1.1 to -0.3 eV for Cr, +0.3 to +0.4 eV for Fe and +0.2 to +0.9 eV for Co (at most 0.3%), and no other element was tested. A distance between such a line and another element's has that error too, and shifts between like compounds should be surer. On the molecules by which we chose the PAW files, r²SCAN's shifts differed on average from those of all-electron PySCF, whose whole core relaxes, by 0.04 eV for Ge (1%; 5 molecules; 0.10 eV in the final-state part alone), 0.08 eV for Ni (8%; 3 molecules; 0.23 eV in the final-state part alone) and 0.18 eV for Si (7%; 6 molecules; 0.11 eV in the final-state part alone). In tests on Al, Cu or Ru, a line moved by 0.02 eV on average and 0.07 at most with the holes twice as far apart, at the same coverage (6 holes, in PBEsol); by 0.01 eV on average and 0.02 at most with a finer k-mesh (6 holes, in PBEsol); by 0.04 eV on average and 0.14 at most with a cutoff of 600 eV and exact projectors (6 holes, in r²SCAN). At the top of a tall species the holes' distance moved one by 0.11 eV. No thicker slab of a metal was tested. No shift of a surface species from a free molecule was checked against measurements, and such a one also has the error of the face's vacuum level. The lines are for this coverage, and include the field of the species in the other cells. In three PBEsol tests outside metals, a quarter of the coverage moved a line by 0.14 to 0.37 eV, or 14 to 27% of the species' change to the vacuum level. A line also depends on its structure: bonds 0.02 Å shorter moved one molecule's Hf 4f by 0.22 eV.", "doubts_on_the_structure": ["It counts as whole, but has 2 Ge–H bonds stretched by over 18%, and so has gone part of the way to a reaction."], "substrate": {"about": "Its own lines are of a hole in a supercell of 96 atoms of the bulk crystal, at the slab's calculated lattice. The scales' crystals have lattices of their own, so even a pure metal's line can differ a little from the one that sets its scale.", "binding_energy_eV": {"Ni 2p3/2": {"r²SCAN": 853.74, "RPBE": 853.68, "PBEsol": 853.66}, "Si 2p3/2": {"r²SCAN": 99.57, "RPBE": 99.68, "PBEsol": 99.77}}, "clean_face's_work_function_eV": {"r²SCAN": 4.72, "RPBE": 4.54, "PBEsol": 4.73}, "work_function_with_the_species_in_r²SCAN_eV": 4.51}, "lines": [{"line": "Ge 3d5/2", "atom": "Ge1", "which_is": "Ge in GeH4, bonded to 4 H, and to 2 Ni of the surface", "atoms_like_it_with_itself": 1, "bond_lengths_ang": {"H": [1.53, 1.53, 1.8, 1.83], "surface Ni": [2.35, 2.41]}, "height_over_the_clean_face's_outermost_heavy_atom_ang": 2.2, "binding_energy_eV": {"r²SCAN": 29.87, "RPBE": 29.94, "PBEsol": 29.9}, "shifts": [{"from": "free GeH4's Ge bonded to 4 H", "eV": {"r²SCAN": -2.26, "RPBE": -2.37, "PBEsol": -2.22}, "initial-state_part_in_r²SCAN_eV": 0.99, "final-state_part_in_r²SCAN_eV": -3.25}], "in_r²SCAN": {"bader_charge_without_and_with_the_hole_e": [1.03, 0.85], "species'_gain_of_bader_electrons_with_the_hole": 0.83, "correction_for_the_hole's_images_already_included_eV": -0.02}}, {"line": "Ni 2p3/2", "atom": "Ni2", "which_is": "surface Ni bonded to H and 5 Si, and to Ge of the species", "atoms_like_it_with_itself": 1, "bond_lengths_ang": {"H": [1.55], "Si": [2.35, 2.43, 2.5, 2.53, 2.66], "species Ge": [2.41]}, "height_over_the_clean_face's_outermost_heavy_atom_ang": 0.2, "binding_energy_eV": {"r²SCAN": 853.26, "RPBE": 853.23, "PBEsol": 853.24}, "shifts": [{"from": "the substrate's own line", "eV": {"r²SCAN": -0.48, "RPBE": -0.45, "PBEsol": -0.42}, "initial-state_part_in_r²SCAN_eV": -0.26, "final-state_part_in_r²SCAN_eV": -0.22}], "in_r²SCAN": {"bader_charge_without_and_with_the_hole_e": [-0.14, 0.16], "correction_for_the_hole's_images_already_included_eV": 0.0}}, {"line": "Ni 2p3/2", "atom": "Ni3", "which_is": "surface Ni bonded to H and 4 Si, and to Ge of the species", "atoms_like_it_with_itself": 1, "bond_lengths_ang": {"H": [1.58], "Si": [2.27, 2.27, 2.39, 2.42], "species Ge": [2.35]}, "height_over_the_clean_face's_outermost_heavy_atom_ang": 0.3, "binding_energy_eV": {"r²SCAN": 853.52, "RPBE": 853.46, "PBEsol": 853.45}, "shifts": [{"from": "the substrate's own line", "eV": {"r²SCAN": -0.22, "RPBE": -0.22, "PBEsol": -0.22}, "initial-state_part_in_r²SCAN_eV": -0.26, "final-state_part_in_r²SCAN_eV": 0.04}], "in_r²SCAN": {"bader_charge_without_and_with_the_hole_e": [-0.41, -0.06], "correction_for_the_hole's_images_already_included_eV": 0.0}}], "agreement_of_the_functionals": {"shifts_whose_sign_they_agree_on": 3, "shifts_whose_sign_they_disagree_on": 0, "their_mean_span": "0.07 eV, or 7% of the shifts' mean size"}, "clean_face's_top_atoms'_binding_energies_in_r²SCAN_eV": ["Ni bonded to 4 Si, 0.0 Å deep: 852.90", "Ni bonded to 5 Si, 0.1 Å deep: 852.82", "Ni bonded to 6 Si, 1.4 Å deep: 853.49", "Ni bonded to 6 Si, 2.0 Å deep: 853.55"], "structure": {"about": "In Å, with z along the outward normal. The atoms with lines are numbered, and the rest of the species and the slab's nearest atoms follow.", "cell_ang": [[10.179, 0.0, 0.0], [0.0, 11.095, 0.0], [0.0, 0.0, 20.0]], "atoms": ["Ge1 0.00 0.00 0.00", "Ni2 1.25 0.34 -2.04", "Ni3 -1.28 -0.34 -1.94", "H -0.27 1.24 0.86", "H -1.67 -0.53 -0.42", "H 0.36 -1.18 0.90", "H 1.73 0.19 -0.57", "Si -0.36 0.47 -3.85", "Si 0.26 -1.94 -2.42", "Si 3.09 1.78 -2.28", "Si -2.13 1.86 -2.28", "Si -2.73 -1.30 -3.61", "Si 2.25 -1.32 -3.66", "Ni 1.36 1.91 -4.07", "Ni 3.73 -0.47 -2.24", "Ni -3.83 0.26 -2.33", "Si 0.54 2.90 -2.20", "Ni -1.26 -3.05 -3.69", "Ni 1.23 -0.26 -5.49", "Ni -1.29 -0.94 -5.48"]}, "run_times": ["the ground state of a slab in VASP, in PBEsol and then RPBE and then r²SCAN (85 atoms): 2,004 s on 16 vCPUs (AMD EPYC).", "a core hole of a slab in VASP, in PBEsol and then RPBE and then r²SCAN, 3 runs (85 atoms): 1,268 to 2,042 s each on 16 vCPUs (AMD EPYC, Intel Xeon)."]}